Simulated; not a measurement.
{"step": "CH2CO* → CH2* + CO*", "face": "Ru(0001)", "about": "Part of a network of reactions for the thermal atomic layer deposition of Ru on itself. The slab was cut from the crystal at rev-vdW-DF2's lattice (a = 2.711, c = 4.276 Å), and is 6.4 Å thick, with its lowest 50% of atoms held. In rev-vdW-DF2's tests of this slab with Cl, CO and an adatom, a finer k-mesh than the energies' moved an energy of adsorption by up to 0.01 eV (0.5%), a wider cell (where the site was the same) by 0.01 eV (0.6%), and more held layers by 0.07 eV (3.3%), where the percentages are of those energies' mean size.", "method": "Plane-wave PAW DFT in our DFT code. rev-vdW-DF2 made the structures and vibrations, from starts that learned potentials proposed, and r²SCAN+rVV10, optB88-vdW and RPBE are single points on those structures. optB88-vdW is close kin to rev-vdW-DF2, so their agreement shows little, and RPBE has no dispersion, so it binds large fragments too weakly. A star marks what is adsorbed. Each fragment is alone in its cell on a clean face, where a film that grows is crowded and rough. Energies are electronic, with no zero-point energy unless they say so. The slab is Ru64, with its lowest 32 atoms held, in a cell of 1.02 nm² by 22.5 Å, with a dipole correction. Its k-mesh is 2×2 shifted for structures and 3×3 shifted for energies, which are extrapolated from a Gaussian smearing of 0.2 eV. Each energy had a search for lower electronic states. rev-vdW-DF2's also tested for a magnet, and the other methods have spin only where it found one. Wavenumbers are with the slab held still, so by the reduced mass the stretch of a bond to one of its atoms is too low, by up to about half where that atom is much the lighter. Reactants and products are each at their lowest found, and apart, from runs that aren't among those timed here. Free molecules and solids were relaxed in rev-vdW-DF2 too, in cells and meshes of their own, and each method has one cutoff for them and the slab. Atoms count as bonded within 1.22 times the sum of their covalent radii plus 0.1 Å, and hollows of different stacking aren't told apart.", "search": "The learned potential PET-MAD began 18 scans and 40 guesses with the bonds half made, and refined the lowest, which it also tried at 24 other places. Another learned potential climbed from 32 copies of the lowest tops. A second search began from a low pose of CH2CO* that DFT had relaxed, and DFT also tried pulling that apart. DFT tried 4 of the lowest paths, and a lower one may exist. Moves between sites and conformers are taken to be faster than the step. One calculator jumped between all these structures, which is the likely cause of any warning on its trajectory's energy.", "known_errors": ["Against 15 barriers of small molecules on Ru, Rh, Ir and NiAl, derived from measurements (three are those of functionals that match molecular beams, one of them RPBE), the mean absolute error was 0.41 eV (46% of the mean size) in rev-vdW-DF2, 0.50 (55%) in r²SCAN+rVV10, 0.35 (39%) in optB88-vdW and 0.16 (18%) in RPBE. On average rev-vdW-DF2 put the 7 from the gas 0.56 eV (77%) too low, the 5 splittings on the surface 0.29 eV (31%) too low and the 3 recombinations 0.28 eV (22%) too high. In rev-vdW-DF2, 29 differences between them of over 0.2 eV (0.87 on average) were 58% off, and 86% had the right sign. So rev-vdW-DF2 missed our pass mark (0.2 eV and 25%, with differences under 50% off and 85% right in sign). RPBE met it. Trends between faces are barely tested. No measured case had a halogen, a precursor or a large ligand, or was on Mo or a silicide.", "A random 162 steps were searched again on PET-MAD alone, about three times as hard and from another seed. In rev-vdW-DF2 its top was over 0.1 eV lower (about 14% of a typical barrier) in 24, and that much higher in 11. Only 10 of the lower ones were converged saddles that lead to the products, and those were at most 0.5 eV lower.", "As a test of the program alone, VASP made r²SCAN+rVV10 single points on the same structures for 1099 steps of smaller fragments without spin. Its barriers differed from our DFT code's by a mean 0.004 eV (0.6% of their mean size), and by at most 0.03."], "outcome": "On the lowest proposed path DFT found no saddle, and its start relaxed straight to the products. The top is no stationary point: DFT relaxed it with its reacting coordinates held where PET-MAD's path was highest, and with springs on any other bond within the adsorbate that was about to part.", "reaction_energy_eV": {"rev-vdW-DF2": -0.65, "r²SCAN+rVV10": -0.72, "optB88-vdW": -0.63, "RPBE": -0.84, "range": "0.21 eV, 30% of their mean size (0.09 eV without RPBE)", "signs": "agree"}, "in_rev-vdW-DF2": {"apart": {"CH2CO*": "C to 1 Ru; C to 3 Ru; O to 1 Ru", "CH2*": "C to 3 Ru; H to 1 Ru", "CO*": "C to 1 Ru"}, "along_the_path": {"top": {"eV_against_the_top_on_the_structures_mesh": 0.0, "parting_C1–C4_Å": 1.65, "bonded": "C to 3 Ru; C to 1 Ru"}, "after": {"eV_against_the_top_on_the_structures_mesh": -0.97, "parting_C1–C4_Å": 2.94, "bonded": "C to 3 Ru (×2); H to 1 Ru"}}, "at_the_top": {"bonds_to_the_slab_Å": {"C1–Ru(s)": [2.14, 2.26, 2.27], "C4–Ru(s)": [1.92]}, "own_bonds_Å": {"C1–H2": 1.13, "C1–H3": 1.12, "C1–C4": 1.65, "C4–O5": 1.19}, "bader_charge_e": -0.47, "bader_charges_e": {"C1": -0.41, "H2": 0.07, "H3": 0.07, "C4": 0.87, "O5": -1.07}, "work_function_eV": {"clean": 5.3, "with_it": 5.36}, "d_band_centre_of_the_bonded_atoms_when_clean_eV": -1.46, "largest_move_of_a_slab_atom_Å": 0.17, "wavenumbers_cm-1": "208i 46 127 234 353 384 459 479 549 875 902 1241 1796 2688 2734", "structure_Å": "C1 0.00 0.00 1.64; H2 -0.84 -0.57 2.13; H3 0.08 1.01 2.13; C4 1.37 -0.80 2.09; O5 1.75 -1.04 3.19; Ru(s) -1.40 -0.77 0.03; Ru(s) 1.35 -0.78 0.17; Ru(s) -0.04 1.59 0.04"}}, "notes": ["Another path has a saddle in rev-vdW-DF2, at +0.45 eV from this top.", "No barrier was sought between the gas and its adsorbed state."], "run_times": ["a search for a fragment's poses with the learned potential PET-MAD (69 atoms): 128 s on 16 vCPUs (AMD EPYC).", "a search for a step's saddles with the learned potential PET-MAD, 2 runs (69 atoms): 654 to 758 s each on 16 vCPUs (AMD EPYC, Intel Xeon).", "rev-vdW-DF2 search for a saddle and its ends in our DFT code, with the learned potential PET-MAD choosing the steps, 4 runs (69 atoms): 445 to 1,740 s each on 16 vCPUs (AMD EPYC, Intel Xeon).", "rev-vdW-DF2 relaxation of a slab in our DFT code (64 atoms): 29 s on 16 vCPUs (AMD EPYC).", "rev-vdW-DF2 single point on a slab in our DFT code, with a search for lower electronic states, 3 runs (64 to 69 atoms): 16 to 310 s each on 16 vCPUs (AMD EPYC).", "r²SCAN+rVV10 single point on a slab in our DFT code, with a search for lower electronic states, 2 runs (64 to 69 atoms): 124 to 130 s each on 16 vCPUs (AMD EPYC).", "optB88-vdW single point on a slab in our DFT code, with a search for lower electronic states, 2 runs (64 to 69 atoms): 32 to 59 s each on 16 vCPUs (AMD EPYC).", "RPBE single point on a slab in our DFT code, with a search for lower electronic states, 2 runs (64 to 69 atoms): 24 to 29 s each on 16 vCPUs (AMD EPYC).", "searches for saddles and their ends with a learned potential, and not DFT (69 atoms): 21 s on one shared H100.", "rev-vdW-DF2 force constants of an adsorbate by finite differences in our DFT code (69 atoms): 354 s on 16 vCPUs (AMD EPYC)."]}